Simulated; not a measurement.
{"formula": "Dy2O3", "space_group": "P-3m1", "property": "surface energy and band edges", "of": {"face": "(0 0 0 1)", "termination": "O, with Dy at 0.61 Å beneath it as cut"}, "method": {"name": "r²SCAN on a slab, with HSE06 for the band edges that are marked so", "program": "our DFT code", "known_error": "In our tests on ten faces, ionisation energies were on average 0.4 eV off in HSE06 and 0.8 in r²SCAN, and up to 1.1 and 1.7 too low (MgO), and seven faces' affinities 0.3 and 0.4 eV off on average, and up to 0.9 and 1.2; the surface energy is untested."}, "notes": ["The cut breaks 17.3 Dy–O (2.30 Å) bonds per nm², for the two new faces together.", "The band edges leave out the 4f levels of Dy, which may really lie in the gap and set the ionisation energy or the affinity.", "The slab is bare and stoichiometric. A learned potential (PET-OMat) chose its cut and starting positions, from which r²SCAN relaxed it, with its middle held. A reconstruction may have been missed.", "The remaining notes are on the crystal's structure and ground state.", "Dy is calculated as trivalent, with its 4f electrons held in the core, so their moment and levels are left out. Its PAW file is pslibrary's, regenerated with an added f projector that was set by agreement with VASP.", "The gap in r²SCAN is usually too narrow, but the 4f levels that are left out, above all Pr's and Tb's, can really lie inside a wide gap, and make the real one narrower still."], "caution": "The crystal's structure or ground state is in some doubt; see the notes after the results.", "values": {"surface_energy_J_per_m2": 0.99, "ionisation_energy_eV": 6.47, "electron_affinity_eV": 1.77, "ionisation_energy_hse06_eV": 7.15, "electron_affinity_hse06_eV": 1.4, "gap_at_face_eV": 4.71, "tensile_surface_stress_averaged_over_directions_N_per_m": 4.5, "outer_atoms_move_out_from_slab_middle_A": {"O": 0.03}}, "structure": {"cell": {"a": 3.656, "c": 5.808}, "sites": [["Dy", "2d", "1/3", "2/3", 0.2491], ["O", "1a", 0, 0, 0], ["O", "2d", "1/3", "2/3", 0.6459]], "relaxed_in": "r²SCAN", "starting_structure": "a calculated one from the Open Quantum Materials Database", "slab": {"atoms": 20, "thickness_A": 23.2, "surface_cell": {"a": 3.66, "b": 3.66, "gamma": 120.0}}}, "ground_state": {"method": "r²SCAN", "program": "our DFT code", "energy_above_hull_meV_per_atom": 44, "magnetic_order_without_4f_moments": "none"}, "notes_on_the_results": {"notes": ["The remaining notes are on the crystal's structure and ground state.", "The crystal lies 44 meV per atom above another structure of this formula, one from the Materials Project in space group Ia-3."]}, "run_times": {"this_property": ["The learned potential PET-OMat, first guess at the structure, which DFT may not use (5 atoms): 8 s on 4 vCPUs (AMD EPYC).", "The learned potential PET-OMat, screening and relaxations of candidate slabs, 3 runs (at most 128 atoms): from 27 s (1 face) to 2.3 min (12 faces) on 16 vCPUs (Intel Xeon), summing to 4.8 min.", "Our DFT code, r²SCAN relaxation in a fixed cell, 3 runs (cell with vacuum): from 7 s (20 atoms, 25 k-points, 2 steps) to 37 s (30 atoms, 15 k-points, 5 steps) on 4 vCPUs (Intel Xeon 6975P-C), summing to 54 s.", "Our DFT code, r²SCAN relaxation in a fixed cell, 3 runs (cell with vacuum): from 18 s (40 atoms, 15 k-points, 4 steps) to 57 s (80 atoms, 10 k-points, 6 steps) on 16 vCPUs (AMD EPYC), summing to 1.8 min.", "Our DFT code, r²SCAN single point, 8 runs: from 3 s (5 atoms, 180 k-points) to 75 s (30 atoms, 18 k-points, cell with vacuum) on 4 vCPUs, summing to 2.6 min.", "Our DFT code, r²SCAN single point, 4 runs (cell with vacuum): from 15 s (60 atoms, 4 k-points) to 38 s (80 atoms, 12 k-points) on 16 vCPUs (AMD EPYC), summing to 99 s.", "Our DFT code, r²SCAN single point with band energies, 3 runs: from 3 s (5 atoms, 144 k-points, bands at 1 k-point) to 17 s (20 atoms, 36 k-points, bands at 16 k-points, cell with vacuum) on 4 vCPUs (AMD EPYC), summing to 25 s.", "Our DFT code, r²SCAN single point with band energies, 2 runs (cell with vacuum): 27 s (40 atoms, 18 k-points, bands at 32 k-points) and 63 s (80 atoms, 12 k-points, bands at 26 k-points) on 16 vCPUs (AMD EPYC).", "Our DFT code, HSE06 single point with band energies (5 atoms, 100 k-points, bands at 3 k-points): 18 s on 16 vCPUs (AMD EPYC).", "Our DFT code, HSE06 single point, 3 runs (cell with vacuum): from 23 s (15 atoms, 16 k-points) to 18 min (60 atoms, 4 k-points) on 16 vCPUs (AMD EPYC), summing to 22 min.", "Together these used 8.9 vCPU-hours.", "These runs were for 3 cuts of its faces together."]}}